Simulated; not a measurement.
{"material": "amorphous SiO₂/largely crystalline HfO₂ with an oxide layer of 75% Sc and 25% Ti", "family": "dipole layers between amorphous silica and largely crystalline hafnia", "design": {"dopant": "Ti", "codopant": "Sc", "share": 75}, "added_cations_1e14_per_cm2": {"Sc": 5.44, "Ti": 1.81}, "method": "Learned potentials made this structure. NEP89 quenched the two films, and PET-MAD relaxed them, and then, with every mass set to 25 u, melted the middle of the stack at 5000 K, held it at 3200 K for 4.5 ps, cooled it to 1400 K in 9 ps and then to 100 K, and relaxed it. r²SCAN at 500 eV (PAW, Γ point, dipole correction) then relaxed it for up to 12 steps, towards 0.12 eV/Å. Atoms tagged 0 stayed where the potentials put them, and those tagged 2 moved as one body. The undoped stacks' and crystalline oxides' values were calculated beforehand in the DFT code, with the same PAW files. A threshold shift is the vacuum step of a blank, which is the same stack with a layer of HfO₂, less this stack's.", "check_against_measurements": "This method missed its check: for six elements, differences between mean shifts were 0.32 V off, where 0.25 was allowed and predicting no change gives 0.44. That supports a large change's direction, and not its size. The other quantities are unchecked. Measured with Sc alone, in other stacks: −0.05 V for a whole film of its oxide, with fixed charge taken out (Adachi et al., ECS Transactions 11(4), 157, 2007). Measured with Ti alone, in other stacks: about +0.25 V for 1 nm of its oxide (Maeng et al., Applied Physics Letters 96, 082905, 2010).", "limits": "There is no silicon channel, gate metal or fixed charge, and the layer was put at the interface by hand. The potentials have no explicit long-range electrostatics. PET-MAD's energies favour large dipoles more than r²SCAN's do, so it probably exaggerates differences between layers. The slab's free faces can set its gap. The melt's height is fixed by an assumed volume for each oxide, which the added thickness mostly repeats.", "note": "This is one small glass. Its step scatters from glass to glass by 0.6 to 1.2 V, depending on the layer, so only the mean of many is a prediction. A state's shares are as the DFT code divides it among the atoms, and another division would give other shares.", "zero_of_the_shifts": "The blank only adds HfO₂ to HfO₂, which should shift nothing, yet its vacuum step lies 0.26 ± 0.05 V from that of the stack with no layer, for an unknown cause. So the zero of these shifts is unsure by about that much, and those from the blank were mostly more negative than the measured ones. This layer's mean shift is negative from the blank and positive from the stack with no layer, so the calculation doesn't show which way it moves a threshold.", "threshold_shift_of_all_cells_V": {"mean": -0.134, "standard_error": 0.06, "cells": 128, "mean_from_the_stack_with_no_layer": 0.131}, "r2SCAN": {"vacuum_step_hafnia_less_silica_eV": -2.02, "slab_gap_eV": 3.776, "highest_filled_state_shares": {"O": 0.94, "Si": 0.01, "Hf": 0.04, "Ti": 0.0, "Sc": 0.01}, "lowest_empty_state_shares": {"O": 0.22, "Si": 0.0, "Hf": 0.07, "Ti": 0.7, "Sc": 0.01}, "threshold_shift_V": 0.527, "largest_force_left_eV_per_angstrom": 0.066, "dopants": {"Sc": {"effective_coordination_number": 4.82, "oxygen_bond_angstrom": 2.092, "share_of_its_oxygens_on_Si": 0.41, "share_of_its_oxygens_on_Hf": 0.67}, "Ti": {"effective_coordination_number": 4.01, "oxygen_bond_angstrom": 1.849, "share_of_its_oxygens_on_Si": 0.33, "share_of_its_oxygens_on_Hf": 0.56}}, "Si_O_Si_bridges": 41, "oxygens_on_one_Si": 14, "O_O_bonds": 0}, "HSE06_on_that_structure": {"vacuum_step_hafnia_less_silica_eV": -2.206, "slab_gap_eV": 4.965}, "structure_from_the_learned_potentials": {"cell_angstrom": [10.5, 10.5, 29.0], "elements": "O Si Si O O Si Si O O Si O O Si O O O O O Si O O O O O O O O O Si O O Si O O O Si Si O O O Si O O O Si O O Si O O Si Si Si O Si O O O O Si O O Si Si Si O Si Si O O O O Hf Hf O Hf Hf O O O Hf Hf O O O O O O O O O O Hf O O O Hf Hf Hf O O O O O O Hf O Hf O O O O O O O O O Hf Hf Hf O O O Hf O O O Hf O O Hf Hf Hf O O Hf O O Hf O O Hf O Hf O O O O O O O Ti O O Sc Ti Sc O O O Sc Sc O Sc Sc", "tags": "100010111110100100110000101010101110111100001000010111000110101000100110121112112212122212122221121221112221121211222221211111121211212222111122111111111111111111111", "positions_angstrom": [[10.296, 0.043, 10.159], [2.773, 7.508, 6.246], [5.548, 6.995, 7.05], [3.584, 1.217, 7.991], [2.458, 1.451, 10.222], [3.217, 6.475, 8.756], [0.119, 4.874, 10.675], [7.588, 4.346, 13.384], [4.512, 10.235, 9.99], [4.661, 9.591, 11.472], [7.641, 2.627, 9.371], [2.497, 7.604, 7.845], [1.765, 2.506, 11.22], [8.548, 8.969, 6.088], [0.393, 4.509, 6.824], [1.93, 8.01, 12.615], [6.854, 7.806, 7.562], [10.115, 5.268, 9.187], [3.903, 1.188, 9.553], [4.497, 7.989, 11.458], [9.142, 8.653, 8.658], [6.147, 5.694, 6.288], [2.276, 0.732, 5.858], [8.913, 0.657, 7.625], [1.4, 3.886, 10.485], [10.33, 0.14, 5.48], [2.767, 2.699, 12.459], [8.212, 4.478, 7.532], [10.343, 0.375, 11.75], [4.796, 1.503, 5.708], [9.585, 4.249, 11.705], [2.027, 4.667, 6.778], [2.83, 6.677, 10.292], [3.427, 3.134, 15.238], [4.972, 2.304, 10.014], [0.05, 9.358, 9.078], [6.154, 3.331, 9.611], [3.569, 10.338, 12.38], [6.194, 9.813, 12.114], [5.962, 6.234, 12.622], [6.69, 4.342, 6.989], [7.545, 0.778, 5.364], [4.416, 7.71, 6.093], [2.776, 3.269, 6.368], [7.278, 0.454, 11.575], [5.593, 3.934, 8.131], [2.401, 5.958, 5.81], [9.656, 5.201, 7.64], [9.346, 6.672, 7.029], [6.855, 1.846, 12.177], [8.824, 0.057, 6.093], [6.289, 4.657, 12.444], [1.624, 7.42, 11.108], [0.958, 8.409, 10.027], [1.202, 10.078, 6.186], [2.55, 5.073, 8.266], [4.798, 6.534, 8.41], [0.591, 6.233, 11.427], [6.33, 4.394, 10.821], [6.364, 1.635, 6.121], [9.045, 2.275, 14.226], [6.475, 1.238, 7.704], [0.837, 0.927, 16.502], [3.366, 1.736, 6.475], [7.773, 1.135, 8.687], [0.888, 9.844, 7.776], [4.546, 6.999, 12.768], [8.456, 7.984, 7.354], [6.737, 3.186, 5.876], [1.304, 4.471, 13.924], [7.491, 0.186, 9.971], [1.851, 8.677, 5.592], [4.611, 1.29, 19.522], [4.488, 2.176, 23.21], [9.811, 0.005, 20.065], [8.031, 1.036, 19.528], [0.958, 6.242, 19.468], [2.737, 1.028, 23.634], [0.593, 8.009, 18.898], [7.946, 8.446, 14.762], [2.735, 10.094, 22.107], [6.24, 10.092, 22.105], [0.05, 7.875, 16.028], [4.488, 3.429, 21.628], [0.538, 10.253, 13.09], [6.24, 8.72, 23.575], [9.738, 8.719, 23.586], [7.999, 8.681, 21.623], [6.508, 2.334, 19.168], [2.736, 6.281, 23.635], [8.521, 7.265, 17.697], [4.488, 0.705, 21.819], [9.735, 4.839, 22.111], [7.987, 5.957, 21.815], [6.239, 1.028, 23.633], [2.727, 0.792, 20.063], [7.865, 6.156, 19.258], [4.487, 7.427, 23.207], [8.991, 6.912, 15.539], [0.98, 8.681, 21.623], [7.99, 3.431, 21.626], [1.015, 0.309, 18.017], [6.328, 7.571, 19.417], [5.966, 2.701, 16.157], [0.987, 0.708, 21.818], [2.734, 4.84, 22.113], [4.486, 5.954, 21.82], [9.832, 3.878, 17.433], [7.844, 4.544, 18.024], [6.239, 3.469, 23.581], [5.631, 8.35, 16.458], [7.99, 0.708, 21.815], [4.872, 5.603, 17.632], [9.648, 5.507, 20.022], [0.986, 3.43, 21.631], [2.733, 8.72, 23.575], [6.238, 6.279, 23.634], [7.99, 2.175, 23.208], [6.238, 4.841, 22.11], [4.124, 1.539, 16.242], [4.489, 8.68, 21.623], [2.797, 5.538, 20.021], [9.935, 6.295, 13.895], [9.702, 4.177, 13.699], [8.004, 10.182, 18.1], [2.188, 0.62, 15.656], [9.632, 2.385, 19.027], [7.989, 7.427, 23.206], [2.736, 6.982, 15.69], [9.733, 3.467, 23.585], [0.78, 1.274, 19.706], [6.084, 9.275, 14.675], [0.984, 7.428, 23.207], [4.127, 2.718, 18.164], [9.734, 6.275, 23.635], [9.738, 10.089, 22.108], [9.737, 1.024, 23.636], [0.985, 5.956, 21.819], [4.594, 6.435, 19.6], [6.212, 10.449, 20.023], [7.171, 0.481, 14.649], [5.904, 3.762, 17.845], [2.737, 3.47, 23.586], [0.987, 2.174, 23.213], [9.199, 4.759, 15.758], [0.739, 5.088, 17.907], [0.356, 1.9, 11.756], [5.175, 3.767, 13.248], [8.77, 0.078, 12.213], [4.739, 0.211, 17.865], [0.496, 2.492, 16.607], [4.134, 7.161, 16.728], [4.594, 0.151, 14.949], [3.71, 7.776, 18.366], [6.213, 9.237, 18.258], [3.238, 3.925, 13.675], [1.47, 6.488, 14.079], [6.116, 5.053, 19.918], [4.598, 8.088, 13.971], [3.408, 5.87, 13.138], [2.49, 9.824, 13.814], [6.916, 2.454, 14.114], [10.088, 0.012, 16.039], [9.97, 8.953, 17.647], [9.088, 0.22, 14.36]]}, "structure_after_r2SCAN": {"cell_angstrom": [10.5, 10.5, 29.0], "elements": "O Si Si O O Si Si O O Si O O Si O O O O O Si O O O O O O O O O Si O O Si O O O Si Si O O O Si O O O Si O O Si O O Si Si Si O Si O O O O Si O O Si Si Si O Si Si O O O O Hf Hf O Hf Hf O O O Hf Hf O O O O O O O O O O Hf O O O Hf Hf Hf O O O O O O Hf O Hf O O O O O O O O O Hf Hf Hf O O O Hf O O O Hf O O Hf Hf Hf O O Hf O O Hf O O Hf O Hf O O O O O O O Ti O O Sc Ti Sc O O O Sc Sc O Sc Sc", "tags": "100010111110100100110000101010101110111100001000010111000110101000100110121112112212122212122221121221112221121211222221211111121211212222111122111111111111111111111", "positions_angstrom": [[10.31, 0.037, 10.158], [2.773, 7.508, 6.246], [5.548, 6.995, 7.05], [3.584, 1.217, 7.991], [2.441, 1.38, 10.203], [3.217, 6.475, 8.756], [0.115, 4.815, 10.65], [7.544, 4.312, 13.32], [4.559, 10.208, 9.897], [4.653, 9.529, 11.361], [7.624, 2.617, 9.388], [2.497, 7.604, 7.845], [1.754, 2.434, 11.202], [8.548, 8.969, 6.088], [0.393, 4.509, 6.824], [1.916, 7.974, 12.546], [6.854, 7.806, 7.562], [10.115, 5.268, 9.187], [3.901, 1.165, 9.541], [4.544, 7.924, 11.34], [9.142, 8.653, 8.658], [6.147, 5.694, 6.288], [2.276, 0.732, 5.858], [8.913, 0.657, 7.625], [1.393, 3.821, 10.472], [10.33, 0.14, 5.48], [2.774, 2.598, 12.431], [8.212, 4.478, 7.532], [10.337, 0.329, 11.755], [4.796, 1.503, 5.708], [9.536, 4.17, 11.612], [2.027, 4.667, 6.778], [2.813, 6.645, 10.284], [3.32, 3.134, 15.18], [4.942, 2.299, 10.015], [0.05, 9.358, 9.078], [6.129, 3.32, 9.606], [3.527, 10.256, 12.226], [6.168, 9.762, 12.077], [5.904, 6.224, 12.678], [6.69, 4.342, 6.989], [7.545, 0.778, 5.364], [4.416, 7.71, 6.093], [2.776, 3.269, 6.368], [7.255, 0.414, 11.526], [5.593, 3.934, 8.131], [2.401, 5.958, 5.81], [9.656, 5.201, 7.64], [9.346, 6.672, 7.029], [6.793, 1.798, 12.109], [8.824, 0.057, 6.093], [6.232, 4.65, 12.423], [1.589, 7.374, 11.063], [0.921, 8.351, 9.993], [1.202, 10.078, 6.186], [2.55, 5.073, 8.266], [4.798, 6.534, 8.41], [0.607, 6.157, 11.436], [6.269, 4.413, 10.801], [6.364, 1.635, 6.121], [8.949, 2.179, 14.155], [6.475, 1.238, 7.704], [0.745, 0.864, 16.35], [3.366, 1.736, 6.475], [7.773, 1.135, 8.687], [0.888, 9.844, 7.776], [4.457, 6.961, 12.672], [8.456, 7.984, 7.354], [6.737, 3.186, 5.876], [1.238, 4.406, 13.799], [7.475, 0.147, 9.935], [1.851, 8.677, 5.592], [4.483, 1.192, 19.316], [4.352, 2.046, 22.971], [9.678, -0.093, 19.834], [7.899, 0.928, 19.304], [0.823, 6.147, 19.253], [2.601, 0.898, 23.395], [0.446, 7.907, 18.685], [7.878, 8.446, 14.55], [2.599, 9.963, 21.868], [6.104, 9.962, 21.866], [-0.098, 7.79, 15.839], [4.352, 3.299, 21.389], [0.508, 10.158, 13.063], [6.104, 8.589, 23.336], [9.602, 8.588, 23.347], [7.863, 8.551, 21.384], [6.376, 2.232, 18.972], [2.6, 6.15, 23.396], [8.359, 7.173, 17.481], [4.352, 0.574, 21.58], [9.599, 4.708, 21.872], [7.851, 5.827, 21.576], [6.103, 0.897, 23.394], [2.598, 0.723, 19.879], [7.73, 6.051, 19.028], [4.351, 7.296, 22.968], [8.862, 6.836, 15.321], [0.844, 8.55, 21.384], [7.854, 3.301, 21.387], [0.97, 0.26, 17.854], [6.209, 7.466, 19.23], [5.847, 2.608, 16.003], [0.851, 0.578, 21.579], [2.598, 4.71, 21.874], [4.35, 5.824, 21.581], [9.718, 3.808, 17.27], [7.699, 4.448, 17.806], [6.103, 3.338, 23.342], [5.561, 8.274, 16.234], [7.854, 0.577, 21.576], [4.754, 5.546, 17.409], [9.514, 5.37, 19.777], [0.85, 3.299, 21.392], [2.597, 8.59, 23.336], [6.101, 6.149, 23.395], [7.854, 2.044, 22.97], [6.101, 4.711, 21.871], [4.0, 1.468, 16.075], [4.353, 8.549, 21.384], [2.67, 5.455, 19.794], [9.826, 6.193, 13.725], [9.646, 4.05, 13.597], [7.858, 10.081, 17.875], [2.094, 0.573, 15.505], [9.482, 2.292, 18.828], [7.853, 7.296, 22.967], [2.609, 6.946, 15.518], [9.597, 3.336, 23.346], [0.646, 1.208, 19.513], [6.003, 9.245, 14.466], [0.848, 7.297, 22.969], [3.988, 2.641, 17.999], [9.598, 6.145, 23.396], [9.602, 9.958, 21.87], [9.601, 0.893, 23.397], [0.849, 5.825, 21.58], [4.464, 6.361, 19.368], [6.082, 10.334, 19.802], [7.05, 0.44, 14.588], [5.76, 3.684, 17.677], [2.601, 3.339, 23.347], [0.851, 2.043, 22.974], [9.112, 4.696, 15.607], [0.66, 4.994, 17.703], [0.349, 1.859, 11.787], [5.129, 3.746, 13.218], [8.74, 0.051, 12.168], [4.607, 0.13, 17.657], [0.376, 2.424, 16.44], [4.041, 7.11, 16.499], [4.46, 0.089, 14.755], [3.65, 7.746, 18.145], [6.07, 9.12, 18.052], [3.166, 3.889, 13.6], [1.34, 6.427, 13.906], [5.966, 4.946, 19.684], [4.411, 8.093, 13.844], [3.34, 5.811, 13.003], [2.546, 9.735, 13.738], [6.839, 2.412, 14.038], [9.994, -0.067, 15.938], [9.806, 8.859, 17.456], [8.96, 0.098, 14.289]]}, "run_times": ["melt and quench of 2 cells with the learned potential PET-MAD, 64 runs (165 atoms): 2,443 to 5,454 s each on 4 vCPUs (AMD EPYC, Intel Xeon).", "r²SCAN relaxation, 128 runs (165 atoms): 82 to 1,142 s each on 16 vCPUs (AMD EPYC, Intel Xeon).", "HSE06 single point, 4 runs (165 atoms): 401 to 666 s each on 16 vCPUs (AMD EPYC)."]}